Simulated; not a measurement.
{"material": "Ge/In₀.₁₂₅Al₀.₈₇₅As on Ge(110)", "family": "junctions between semiconductors of different families", "design": {"substrate": "Ge", "face": "110", "first": "Ge", "second": "In0.125Al0.875As"}, "junction": "Ge/In₀.₁₂₅Al₀.₈₇₅As on Ge(110)", "substrate": "Ge", "face": "110", "method": "VASP. Each layer is strained to the substrate's lattice and relaxed in r²SCAN+rVV10. Its band edges are HSE06's, plus the shift that spin–orbit coupling gives the valence edge in r²SCAN. A superlattice of the two, relaxed in r²SCAN, lines them up. An alloy's conduction edge is the centre of its lowest unfolded valley. Its valence edge comes from the centre of its cell's three top levels, split again by the standard three-band formula, with its parents' calculated splitting under this strain and the cell's own strength of spin–orbit coupling.", "check_against_measurements": {"summary": "Against 14 measured junctions between families, the barrier for holes missed by 0.38 eV on average and by up to 0.75. Ten have germanium or its tin alloy as one side, six of them from one laboratory, and all ten steps came out too large in size. Only two join a III–V to a II–VI, and both came out about 0.2 eV too small. The other two, with silicon and copper chloride, came out 0.6 eV too small, and silicon-rich layers were left out of these rules after that was seen. Ten were measured on (001), where the offset depends on the interface's make-up, and all were calculated on (110). Barriers for electrons missed by 0.34 on average, their changes were no better than predicting none, and the gaps weren't scored.", "properties": {"barrier for holes": {"bar": "missed, with values 0.38 eV off on average against a bar of 0.34, though its error in a change is 0.17 where predicting no change has 0.49", "least_change_taken_as_resolved": "0.65 eV"}}, "failed": {"barrier for electrons": "an error in a change of 0.34 eV, against a bar of 0.17 and 0.33 for predicting no change"}}, "limits": "The atoms are at rest and the interfaces abrupt. Each layer is taken as coherent and uniform, whether or not it could be grown so. This method's gaps are mostly too small, by up to about 0.3 eV in cubic III–V compounds, 0.5 in cubic II–VI ones and 0.9 in ZnO, so it can close a narrow gap that is really open. Real interfaces between families mix and dope each other, which is left out. Against the centre of the top levels in cells of 256 atoms, in r²SCAN without spin–orbit coupling, an alloy's valence edge was mostly within 0.04 eV, but up to 0.12 too low in alloys of very unlike anions, whose highest, partly localised level lay up to 0.18 above it. The small cell also mixes the valleys, so the conduction edge can lie 0.3 eV above the cell's lowest level, and is then uncertain by about 0.1.", "definition": "A barrier is the step in energy that a carrier meets in passing from the first layer into the second, as the mean of the superlattice's two interfaces. For electrons it is the second layer's conduction edge less the first's, and for holes the first layer's valence edge less the second's.", "barriers_eV": {"HSE06": {"electrons": 0.037, "holes": 1.043}, "HSE06 with spin–orbit coupling": {"electrons": 0.037, "holes": 1.057}}, "alignment_as_calculated": "of type I, with both carriers in the first layer, though its smaller barrier is near enough to zero for the method's error to change the type", "first_layer": {"material": "Ge", "cell": "four atoms", "unstrained_a_by_Vegards_law_A": 5.65, "mean_strain_in_plane_percent": 0.0, "strain_along_growth_axis_percent": -0.0, "mean_tensile_stress_in_plane_GPa": -0.1, "mean_bond_lengths_A": {"Ge–Ge": 2.447}, "band_gap_eV": {"HSE06": 0.812, "HSE06 with spin–orbit coupling": 0.716}, "HSE06_valleys_above_conduction_edge_eV": {"L": [-0.0, -0.0, 0.0, 0.0], "Γ": [0.09], "Δ": [0.24, 0.24, 0.24], "X": [0.44, 0.44, 0.44]}, "r2SCAN_splitting_of_top_two_valence_bands_eV": 0.0, "structure_before_relaxing": {"cell_A": [[3.995, 0.0, 0.0], [0.0, 5.65, 0.0], [0.0, 0.0, 3.995]], "symbols": ["Ge", "Ge", "Ge", "Ge"], "positions_A": [[0.0, 0.0, 0.999], [0.0, 1.412, 2.996], [1.998, 2.825, 2.996], [1.998, 4.238, 0.999]]}, "structure_after_relaxing": {"cell_A": [[3.995, 0.0, 0.0], [0.0, 5.65, 0.0], [0.0, 0.0, 3.995]], "symbols": ["Ge", "Ge", "Ge", "Ge"], "positions_A": [[0.0, 0.0, 0.999], [0.0, 1.412, 2.996], [1.998, 2.825, 2.996], [1.998, 4.238, 0.999]]}}, "second_layer": {"material": "In0.125Al0.875As", "cell": "one special quasirandom structure of 32 atoms", "unstrained_a_by_Vegards_law_A": 5.718, "mean_strain_in_plane_percent": -1.19, "strain_along_growth_axis_percent": 0.71, "mean_tensile_stress_in_plane_GPa": -1.8, "mean_bond_lengths_A": {"Al–As": 2.446, "In–As": 2.584}, "band_gap_eV": {"HSE06": 1.892, "HSE06 with spin–orbit coupling": 1.811}, "HSE06_valleys_above_conduction_edge_eV": {"X": [0.09, 0.11, 0.0], "Δ": [0.23, 0.23, 0.14], "Γ": [0.65], "L": [0.85, 0.85, 0.67, 0.67]}, "splitting_of_top_two_valence_bands_from_its_parents_under_this_strain_eV": 0.089, "small_cells_own_highest_level_above_the_valence_edge_eV": 0.0, "structure_before_relaxing": {"cell_A": [[7.99, 0.0, 0.0], [0.0, 11.3, 0.0], [0.0, 0.0, 8.145]], "symbols": ["In", "As", "Al", "As", "Al", "As", "In", "As", "Al", "As", "Al", "As", "Al", "As", "Al", "As", "Al", "As", "Al", "As", "Al", "As", "Al", "As", "Al", "As", "Al", "As", "Al", "As", "Al", "As"], "positions_A": [[0.0, 0.0, 1.018], [0.0, 1.412, 3.054], [1.998, 2.825, 3.054], [1.998, 4.238, 1.018], [0.0, 0.0, 5.09], [0.0, 1.412, 7.127], [1.998, 2.825, 7.127], [1.998, 4.238, 5.09], [0.0, 5.65, 1.018], [0.0, 7.062, 3.054], [1.998, 8.475, 3.054], [1.998, 9.888, 1.018], [0.0, 5.65, 5.09], [0.0, 7.062, 7.127], [1.998, 8.475, 7.127], [1.998, 9.888, 5.09], [3.995, 0.0, 1.018], [3.995, 1.412, 3.054], [5.993, 2.825, 3.054], [5.993, 4.238, 1.018], [3.995, 0.0, 5.09], [3.995, 1.412, 7.127], [5.993, 2.825, 7.127], [5.993, 4.238, 5.09], [3.995, 5.65, 1.018], [3.995, 7.062, 3.054], [5.993, 8.475, 3.054], [5.993, 9.888, 1.018], [3.995, 5.65, 5.09], [3.995, 7.062, 7.127], [5.993, 8.475, 7.127], [5.993, 9.888, 5.09]]}, "structure_after_relaxing": {"cell_A": [[7.99, 0.0, 0.0], [0.0, 11.3, 0.0], [0.0, 0.0, 8.144]], "symbols": ["In", "As", "Al", "As", "Al", "As", "In", "As", "Al", "As", "Al", "As", "Al", "As", "Al", "As", "Al", "As", "Al", "As", "Al", "As", "Al", "As", "Al", "As", "Al", "As", "Al", "As", "Al", "As"], "positions_A": [[-0.012, -0.008, 1.038], [0.001, 1.491, 3.156], [2.017, 2.854, 3.068], [1.998, 4.316, 1.118], [-0.012, -0.019, 5.072], [-0.095, 1.406, 7.026], [2.02, 2.865, 7.113], [2.005, 4.341, 4.989], [-0.018, 5.681, 1.032], [-0.011, 7.077, 3.053], [2.011, 8.461, 3.069], [2.092, 9.792, 1.018], [-0.021, 5.685, 5.076], [-0.0, 7.053, 7.125], [2.01, 8.459, 7.11], [1.998, 9.876, 5.089], [4.008, -0.018, 1.035], [3.996, 1.402, 3.054], [5.975, 2.856, 3.068], [5.992, 4.229, 1.018], [4.008, -0.017, 5.075], [4.092, 1.316, 7.129], [5.972, 2.856, 7.112], [5.979, 4.252, 5.091], [4.013, 5.678, 1.033], [4.008, 7.055, 3.065], [5.981, 8.463, 3.068], [5.897, 9.771, 1.024], [4.012, 5.684, 5.077], [3.994, 7.031, 7.117], [5.98, 8.455, 7.108], [5.993, 9.855, 5.078]]}}, "superlattice_before_relaxing": {"cell_A": [[7.99, 0.0, 0.0], [0.0, 11.3, 0.0], [0.0, 0.0, 32.268]], "symbols": ["Ge", "Ge", "Ge", "Ge", "Ge", "Ge", "Ge", "Ge", "Ge", "Ge", "Ge", "Ge", "Ge", "Ge", "Ge", "Ge", "Ge", "Ge", "Ge", "Ge", "Ge", "Ge", "Ge", "Ge", "Ge", "Ge", "Ge", "Ge", "Ge", "Ge", "Ge", "Ge", "Ge", "Ge", "Ge", "Ge", "Ge", "Ge", "Ge", "Ge", "Ge", "Ge", "Ge", "Ge", "Ge", "Ge", "Ge", "Ge", "Ge", "Ge", "Ge", "Ge", "Ge", "Ge", "Ge", "Ge", "Ge", "Ge", "Ge", "Ge", "Ge", "Ge", "Ge", "Ge", "In", "As", "Al", "As", "Al", "As", "In", "As", "Al", "As", "Al", "As", "Al", "As", "Al", "As", "Al", "As", "Al", "As", "Al", "As", "Al", "As", "Al", "As", "Al", "As", "Al", "As", "Al", "As", "In", "As", "Al", "As", "Al", "As", "In", "As", "Al", "As", "Al", "As", "Al", "As", "Al", "As", "Al", "As", "Al", "As", "Al", "As", "Al", "As", "Al", "As", "Al", "As", "Al", "As", "Al", "As"], "positions_A": [[7.99, 0.0, 0.999], [7.99, 1.412, 2.996], [1.998, 2.825, 2.996], [1.998, 4.238, 0.999], [7.99, 0.0, 4.994], [7.99, 1.412, 6.992], [1.998, 2.825, 6.992], [1.998, 4.238, 4.994], [7.99, 0.0, 8.989], [7.99, 1.412, 10.987], [1.998, 2.825, 10.987], [1.998, 4.238, 8.989], [7.99, 0.0, 12.984], [7.99, 1.412, 14.982], [1.998, 2.825, 14.982], [1.998, 4.238, 12.984], [7.99, 5.65, 0.999], [7.99, 7.062, 2.996], [1.998, 8.475, 2.996], [1.998, 9.888, 0.999], [7.99, 5.65, 4.994], [7.99, 7.062, 6.992], [1.998, 8.475, 6.992], [1.998, 9.888, 4.994], [7.99, 5.65, 8.989], [7.99, 7.062, 10.987], [1.998, 8.475, 10.987], [1.998, 9.888, 8.989], [7.99, 5.65, 12.984], [7.99, 7.062, 14.982], [1.998, 8.475, 14.982], [1.998, 9.888, 12.984], [3.995, 0.0, 0.999], [3.995, 1.412, 2.996], [5.993, 2.825, 2.996], [5.993, 4.238, 0.999], [3.995, 0.0, 4.994], [3.995, 1.412, 6.992], [5.993, 2.825, 6.992], [5.993, 4.238, 4.994], [3.995, 0.0, 8.989], [3.995, 1.412, 10.987], [5.993, 2.825, 10.987], [5.993, 4.238, 8.989], [3.995, 0.0, 12.984], [3.995, 1.412, 14.982], [5.993, 2.825, 14.982], [5.993, 4.238, 12.984], [3.995, 5.65, 0.999], [3.995, 7.062, 2.996], [5.993, 8.475, 2.996], [5.993, 9.888, 0.999], [3.995, 5.65, 4.994], [3.995, 7.062, 6.992], [5.993, 8.475, 6.992], [5.993, 9.888, 4.994], [3.995, 5.65, 8.989], [3.995, 7.062, 10.987], [5.993, 8.475, 10.987], [5.993, 9.888, 8.989], [3.995, 5.65, 12.984], [3.995, 7.062, 14.982], [5.993, 8.475, 14.982], [5.993, 9.888, 12.984], [7.978, 11.292, 17.019], [0.001, 1.491, 19.137], [2.017, 2.854, 19.049], [1.998, 4.316, 17.098], [7.978, 11.281, 21.052], [7.896, 1.406, 23.006], [2.02, 2.865, 23.093], [2.005, 4.341, 20.969], [7.972, 5.681, 17.012], [7.979, 7.077, 19.034], [2.011, 8.461, 19.05], [2.092, 9.792, 16.999], [7.97, 5.685, 21.056], [7.99, 7.053, 23.106], [2.01, 8.459, 23.091], [1.998, 9.876, 21.07], [4.008, 11.282, 17.015], [3.996, 1.402, 19.035], [5.975, 2.856, 19.049], [5.992, 4.229, 16.998], [4.008, 11.283, 21.056], [4.092, 1.316, 23.109], [5.972, 2.856, 23.093], [5.979, 4.252, 21.071], [4.013, 5.678, 17.013], [4.008, 7.055, 19.045], [5.981, 8.463, 19.048], [5.897, 9.771, 17.004], [4.012, 5.684, 21.058], [3.994, 7.031, 23.097], [5.98, 8.455, 23.088], [5.993, 9.855, 21.059], [7.978, 11.292, 25.163], [0.001, 1.491, 27.281], [2.017, 2.854, 27.193], [1.998, 4.316, 25.242], [7.978, 11.281, 29.196], [7.896, 1.406, 31.15], [2.02, 2.865, 31.237], [2.005, 4.341, 29.113], [7.972, 5.681, 25.156], [7.979, 7.077, 27.178], [2.011, 8.461, 27.194], [2.092, 9.792, 25.143], [7.97, 5.685, 29.2], [7.99, 7.053, 31.25], [2.01, 8.459, 31.235], [1.998, 9.876, 29.214], [4.008, 11.282, 25.159], [3.996, 1.402, 27.179], [5.975, 2.856, 27.193], [5.992, 4.229, 25.142], [4.008, 11.283, 29.2], [4.092, 1.316, 31.253], [5.972, 2.856, 31.237], [5.979, 4.252, 29.215], [4.013, 5.678, 25.157], [4.008, 7.055, 27.189], [5.981, 8.463, 27.192], [5.897, 9.771, 25.148], [4.012, 5.684, 29.202], [3.994, 7.031, 31.241], [5.98, 8.455, 31.232], [5.993, 9.855, 29.203]]}, "superlattice_after_relaxing": {"cell_A": [[7.99, 0.0, 0.0], [0.0, 11.3, 0.0], [0.0, 0.0, 32.268]], "symbols": ["Ge", "Ge", "Ge", "Ge", "Ge", "Ge", "Ge", "Ge", "Ge", "Ge", "Ge", "Ge", "Ge", "Ge", "Ge", "Ge", "Ge", "Ge", "Ge", "Ge", "Ge", "Ge", "Ge", "Ge", "Ge", "Ge", "Ge", "Ge", "Ge", "Ge", "Ge", "Ge", "Ge", "Ge", "Ge", "Ge", "Ge", "Ge", "Ge", "Ge", "Ge", "Ge", "Ge", "Ge", "Ge", "Ge", "Ge", "Ge", "Ge", "Ge", "Ge", "Ge", "Ge", "Ge", "Ge", "Ge", "Ge", "Ge", "Ge", "Ge", "Ge", "Ge", "Ge", "Ge", "In", "As", "Al", "As", "Al", "As", "In", "As", "Al", "As", "Al", "As", "Al", "As", "Al", "As", "Al", "As", "Al", "As", "Al", "As", "Al", "As", "Al", "As", "Al", "As", "Al", "As", "Al", "As", "In", "As", "Al", "As", "Al", "As", "In", "As", "Al", "As", "Al", "As", "Al", "As", "Al", "As", "Al", "As", "Al", "As", "Al", "As", "Al", "As", "Al", "As", "Al", "As", "Al", "As", "Al", "As"], "positions_A": [[7.976, -0.001, 1.047], [7.987, 1.515, 2.974], [1.998, 2.927, 3.021], [1.998, 4.355, 1.053], [7.993, 0.101, 4.976], [7.991, 1.512, 6.975], [1.998, 2.922, 7.015], [1.998, 4.324, 5.02], [7.989, 0.094, 8.964], [7.99, 1.497, 10.96], [1.995, 2.914, 11.001], [1.998, 4.335, 9.008], [7.989, 0.099, 12.96], [7.991, 1.533, 14.922], [2.022, 2.886, 14.927], [2.005, 4.358, 12.979], [7.964, 5.709, 1.03], [7.982, 7.176, 2.992], [1.998, 8.58, 2.984], [1.995, 9.909, 0.932], [7.992, 5.739, 4.98], [7.989, 7.155, 6.982], [1.998, 8.57, 6.993], [1.997, 9.981, 4.99], [7.989, 5.748, 8.988], [7.989, 7.158, 10.99], [1.994, 8.577, 11.004], [1.996, 9.982, 8.995], [7.989, 5.759, 12.996], [7.989, 7.083, 15.051], [2.012, 8.475, 14.958], [2.0, 9.986, 13.017], [4.009, -0.002, 1.025], [3.998, 1.512, 2.964], [5.992, 2.933, 2.982], [5.991, 4.261, 0.929], [3.992, 0.101, 4.975], [3.993, 1.508, 6.983], [5.992, 2.922, 6.995], [5.991, 4.328, 4.992], [3.995, 0.094, 8.984], [3.994, 1.501, 10.988], [5.994, 2.914, 11.001], [5.992, 4.332, 9.0], [3.995, 0.105, 13.0], [3.992, 1.439, 15.048], [5.966, 2.884, 14.947], [5.983, 4.354, 12.988], [4.02, 5.711, 1.038], [4.003, 7.176, 2.996], [5.992, 8.584, 3.021], [5.994, 9.879, 0.962], [3.993, 5.739, 4.98], [3.995, 7.155, 6.978], [5.992, 8.571, 6.999], [5.992, 9.994, 5.009], [3.995, 5.749, 8.982], [3.995, 7.172, 10.971], [5.995, 8.577, 11.004], [5.994, 9.982, 8.999], [3.995, 5.764, 12.959], [3.996, 7.053, 15.023], [5.978, 8.476, 14.951], [5.989, 9.986, 13.013], [7.994, 11.305, 16.985], [0.001, 1.396, 19.181], [2.012, 2.748, 19.032], [1.996, 4.172, 17.023], [7.976, 11.18, 21.079], [7.895, 1.308, 23.03], [2.02, 2.773, 23.065], [2.006, 4.259, 20.939], [7.991, 5.606, 17.029], [7.984, 6.981, 19.061], [2.01, 8.363, 19.069], [2.081, 9.755, 17.054], [7.97, 5.596, 21.076], [7.992, 6.963, 23.117], [2.01, 8.366, 23.092], [1.999, 9.785, 21.079], [3.992, 11.262, 17.031], [3.996, 1.314, 19.087], [5.979, 2.752, 19.079], [5.994, 4.174, 17.057], [4.011, 11.184, 21.082], [4.094, 1.227, 23.118], [5.975, 2.762, 23.093], [5.98, 4.168, 21.082], [3.995, 5.602, 17.022], [4.003, 6.96, 19.065], [5.982, 8.366, 19.036], [5.909, 9.767, 17.036], [4.013, 5.597, 21.077], [3.994, 6.941, 23.112], [5.981, 8.36, 23.083], [5.992, 9.754, 21.053], [7.98, 11.205, 25.196], [0.001, 1.412, 27.315], [2.018, 2.768, 27.177], [1.997, 4.218, 25.22], [7.979, 11.182, 29.218], [7.906, 1.266, 31.227], [1.997, 2.812, 31.27], [2.005, 4.237, 29.101], [7.974, 5.584, 25.153], [7.98, 6.983, 27.168], [2.014, 8.359, 27.166], [2.093, 9.704, 25.133], [7.976, 5.58, 29.179], [7.991, 7.009, 31.195], [1.995, 8.443, 31.215], [1.999, 9.788, 29.158], [4.009, 11.191, 25.16], [3.997, 1.32, 27.169], [5.975, 2.769, 27.175], [5.994, 4.138, 25.132], [4.007, 11.184, 29.171], [4.079, 1.268, 31.192], [5.993, 2.772, 31.223], [5.986, 4.155, 29.192], [4.012, 5.58, 25.162], [4.008, 6.953, 27.195], [5.98, 8.362, 27.164], [5.898, 9.683, 25.135], [4.011, 5.583, 29.212], [3.995, 7.02, 31.213], [5.995, 8.44, 31.222], [5.993, 9.768, 29.153]]}, "run_times": ["r²SCAN+rVV10 relaxation of a strained layer in VASP, 2 runs (4 to 32 atoms): 65 to 1,063 s each on 16 vCPUs (AMD EPYC, Intel Xeon).", "r²SCAN and HSE06 levels of a strained layer in VASP, 2 runs (4 to 32 atoms): 246 to 666 s each on 16 vCPUs (AMD EPYC, Intel Xeon).", "r²SCAN levels of a strained layer, without and with spin–orbit coupling, in VASP, 2 runs (4 to 32 atoms): 62 to 310 s each on 16 vCPUs (AMD EPYC, Intel Xeon).", "r²SCAN relaxation of the superlattice in VASP, 2 runs (128 atoms): 1,913 to 4,738 s each on 60 vCPUs (AMD EPYC)."]}